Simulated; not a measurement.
{"material": "amorphous Hf₅₁Zr₂₉Lu₁₂Si₈ oxynitride with 29% N", "nominal_atomic_percent": {"Hf": 18.93, "Lu": 4.45, "N": 18.24, "O": 44.65, "Si": 2.97, "Zr": 10.76}, "how_its_cells_were_made": "The learned potential PET-MAD-S 1.6 cooled 6 melts of about 102 atoms (starting temperature 4500 K) at 98 to 290 K/ps, with its pressure corrected to DFT's, to 45% of their starting temperature, and then to 300 K in a few ps. VASP, in r²SCAN+rVV10 without spin, then relaxed each glass's atoms and volume at 0 K. Springs kept the hot anions from pairing. So fast a quench leaves more disorder than a real glass has, and the composition may really crystallise or unmix.", "cell": "Number 1 of 6. One cell's values scatter about the glass's.", "atoms_in_the_cell": {"Hf": 19, "Lu": 4, "N": 18, "O": 45, "Si": 3, "Zr": 11}, "structure": {"method": "A learned potential's quench, last relaxed in r²SCAN+rVV10 by our DFT code.", "cubic_cell_side_angstrom": 10.762, "positions_angstrom": {"Hf": [[5.44, 0.53, 0.79], [5.88, 3.83, 8.74], [3.18, 5.66, 9.64], [1.64, 4.26, 2.04], [6.1, 9.48, 9.08], [4.22, 6.34, 3.84], [0.71, 0.48, 7.54], [0.04, 3.72, 7.85], [7.34, 5.83, 5.91], [9.21, 3.89, 4.65], [6.09, 9.03, 3.93], [1.57, 5.42, 5.11], [9.93, 8.85, 9.5], [3.5, 3.48, 6.68], [7.11, 2.09, 6.36], [8.39, 9.54, 6.76], [0.91, 7.56, 2.01], [4.83, 3.9, 1.0], [4.37, 1.81, 3.62]], "Lu": [[0.61, 1.13, 0.3], [2.82, 9.1, 10.16], [4.32, 0.23, 6.58], [1.62, 8.29, 6.97]], "N": [[4.88, 2.26, 10.19], [0.47, 4.03, 4.06], [4.86, 9.45, 0.23], [9.53, 5.08, 9.69], [2.82, 2.95, 2.96], [2.97, 4.43, 0.51], [4.27, 4.94, 8.01], [3.11, 7.54, 8.45], [9.85, 8.43, 2.5], [7.15, 3.95, 5.47], [4.36, 8.18, 2.89], [7.13, 0.25, 7.53], [1.63, 4.22, 6.7], [3.29, 1.83, 5.37], [9.58, 4.92, 6.59], [7.19, 10.69, 10.48], [10.55, 7.21, 8.18], [5.79, 5.03, 10.39]], "O": [[2.58, 0.73, 10.48], [8.44, 2.35, 0.14], [0.19, 2.09, 6.45], [9.59, 10.52, 8.22], [8.55, 5.83, 4.14], [5.86, 7.03, 5.0], [2.71, 1.97, 8.17], [4.32, 10.75, 8.77], [3.87, 0.46, 2.25], [3.1, 7.21, 5.67], [6.03, 7.58, 9.81], [0.39, 6.95, 5.67], [8.74, 1.86, 4.97], [7.03, 8.05, 2.27], [10.52, 5.75, 1.84], [5.84, 2.39, 2.18], [7.87, 5.5, 0.99], [3.68, 4.78, 5.08], [8.58, 3.35, 2.75], [10.41, 9.86, 6.05], [2.27, 10.3, 6.63], [5.48, 8.81, 7.18], [5.11, 5.57, 2.29], [9.16, 0.31, 2.66], [2.19, 6.11, 3.08], [1.26, 5.09, 9.15], [6.15, 1.4, 4.68], [10.71, 1.9, 9.1], [6.61, 10.58, 2.43], [4.52, 10.13, 4.59], [1.3, 8.63, 3.83], [1.06, 9.66, 8.91], [7.73, 2.86, 8.24], [3.34, 7.13, 0.33], [9.87, 10.38, 0.11], [7.88, 9.57, 4.76], [1.9, 9.23, 1.38], [0.31, 3.04, 1.11], [0.54, 7.35, 10.59], [1.06, 0.46, 3.59], [6.87, 5.69, 7.9], [8.65, 7.9, 0.14], [5.25, 2.39, 7.24], [8.65, 7.45, 6.27], [8.07, 8.53, 8.55]], "Si": [[9.95, 6.57, 6.72], [3.63, 1.38, 9.4], [0.07, 6.16, 9.52]], "Zr": [[9.27, 3.95, 0.77], [7.62, 6.3, 9.8], [8.29, 9.68, 1.34], [8.36, 1.14, 9.24], [1.45, 2.23, 4.53], [5.16, 7.47, 0.99], [2.93, 9.67, 3.19], [10.34, 9.86, 3.97], [8.67, 6.7, 2.37], [7.65, 1.6, 3.22], [4.51, 7.01, 7.16]]}}, "density": {"method": "The volume that VASP's r²SCAN+rVV10 gave after the learned potential's quench.", "known_error": "It was 4% from the measured density (root mean square) in 45 oxide glasses and dense films.", "g_per_cm3": 8.19}, "thermal_conductivity": {"method": "Calculated by the harmonic theory of Allen and Feldman, in r²SCAN+rVV10 without spin, by our plane-wave PAW DFT code. That relaxed the cell's atoms again at its volume, to 0.003 eV/Å, and found its force constants by perturbation theory, at 500 eV and Γ. They were interpolated to 4×4×4 wavevectors, with the long-ranged forces of the Born charges. A mode's diffusivity sums its couplings to the others by the heat flux, and we gave that sum's delta function a Gaussian's standard deviation of 1.2 meV, which is four spacings of the lower half of the modes. The modes have Bose–Einstein statistics, and the structure is frozen at every temperature. Anharmonicity, the long free paths of sound waves, any electrons' heat and a film's interfaces are left out.", "known_error": "It usually reads low, and it failed its check on films. For about 55 bulk oxide glasses at room temperature, it gave a median 0.8 of the measured value, and 0.65 to 1.1 for eight in ten. About a quarter of those were measured as diffusivities, which we multiplied by our own heat capacities. For 19 oxide and nitride films the median was 0.8 too, but that range was 0.5 to 1.6, and it predicted the changes between one laboratory's films no better than assuming none. In–Zn and In–Ga–Zn oxides read 0.45 to 0.75, and no oxide of Hf or Zr could be checked. Other temperatures are nearly unchecked, and the cold values can be much lower still, as Si₃N₄'s was at 100 K.", "at_300_k_w_per_m_k": 0.8, "along_x_y_and_z_at_300_k_w_per_m_k": [0.753, 0.819, 0.827], "by_temperature_w_per_m_k": {"100 K": 0.401, "150 K": 0.549, "200 K": 0.661, "250 K": 0.742, "300 K": 0.8, "400 K": 0.872, "500 K": 0.912, "600 K": 0.936}}, "dielectric_response": {"method": "Perturbation theory in r²SCAN+rVV10 by our DFT code, on a shifted 2×2×2 mesh, with the ions' part from the harmonic modes at Γ. One soft mode can dominate that part in a cell.", "known_error": "These weren't themselves checked against measurements. In 356 oxide cells both constants were a median 2% above those of a method in VASP, whose static constant erred by about 25% against measured oxides. That one was 1.6 to 1.8 times too high for five of nine films with much La or Zr, and only 0.4 to 0.6 of the four highest measured constants, those of Nb₂O₅, SrTa₂O₆, LaLuO₃ and a bismuth borate.", "electronic_dielectric_constant": 5.28, "static_dielectric_constant": 26.0, "mean_born_charges_e": {"Hf": 4.94, "Lu": 3.88, "N": -3.18, "O": -2.62, "Si": 3.24, "Zr": 5.11}}, "notes_on_the_results": {"remarks": ["1 of the 6 melts showed Bragg peaks at first, and ended amorphous only when cooled again, faster."]}, "run_times": ["r²SCAN+rVV10 relaxation, perturbation theory with a field and Allen–Feldman sums in our DFT code (100 atoms): 697 s on 16 vCPUs (AMD EPYC)."]}